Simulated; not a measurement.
{"formula": "MoO3", "space_group": "Cmcm", "property": "pair of antisites", "of": {"defect": "Mo and O on each other's sites", "charge": 0}, "method": {"name": "r²SCAN+rVV10 supercell, relaxed in a fixed cell", "program": "dft", "known_error": "It wasn't checked against measurement; in seven tests a larger cell changed it by up to 0.34 eV, and may change it by more where the two atoms aren't neighbours or leave their sites."}, "notes": ["Those differ slightly, which adds to the error of any difference between the runs, and can by itself fail a check.", "Only the neutral defect was calculated, though in a crystal with a gap a charged one may cost less.", "An element's sites are numbered in the order in which the structure lists them."], "caution": "The crystal's structure or ground state is in some doubt; see the notes after the results.", "values": {"energy_to_exchange_two_nearby_atoms_eV": null}, "structure": {"cell": {"a": 3.744, "b": 14.083, "c": 3.725}, "sites": [["Mo", "4c", 0, 0.1058, 0.25], ["O", "4c", 0, 0.2239, 0.25], ["O", "4c", 0, 0.5847, 0.25], ["O", "4c", 0, 0.931, 0.25]], "relaxed_in": "r²SCAN+rVV10", "starting_structure": "a calculated one from the Materials Project"}, "ground_state": {"method": "r²SCAN+rVV10", "program": "dft", "energy_above_hull_meV_per_atom": 47, "magnetic_order": "none"}, "notes_on_the_results": {"notes": ["Its energy isn't settled. A pair that lies 1.20 eV above the cheapest fails a check. The crystal itself has a lower form, into which the defect lets it relax. With both atoms back on their own sites, the supercell of 96 atoms relaxes to 9 meV per atom under the crystal, or 0.83 eV in all. There Mo has moved furthest, by 0.19 Å, and to within 0.1 Å the space group is P1. The electrons or holes that it frees crowd the bands of so small a supercell, which can make its energy far too high. In a supercell of 96 atoms that repeats every 11.2 Å, the calculation gave 5.15 eV for the exchange of Mo–O1 (1.66 Å). A lone swap's energy in this crystal may be very different, so nothing here counts as a value. A learned potential (PET-OMat) gave DFT its first guess.", "The remaining notes are on the crystal's structure and ground state.", "The crystal lies 47 meV per atom above another structure of this formula, in space group P2_1/c.", "In r²SCAN+rVV10, a gap as narrow as this crystal's is often half the real one, or less."]}, "run_times": {"this_property": ["The learned potential PET-OMat, relaxations of a supercell with an antisite pair, 2 runs (96 atoms, 3 defect positions): 2.7 to 3.1 min each on 16 vCPUs (AMD EPYC).", "r²SCAN+rVV10 relaxation in a fixed cell, 8 runs (96 atoms, 2×2×2 k-mesh): from 37 s (7 steps) to 5.8 min (38 steps) on 16 vCPUs (AMD EPYC), summing to 22 min.", "r²SCAN+rVV10 single point, 14 runs (96 atoms): from 35 s (2×2×2 k-mesh, spin-polarised) to 2.0 min (32 k-points) on 16 vCPUs (AMD EPYC), summing to 14 min.", "r²SCAN+rVV10 single point, 2 runs (8 atoms): 8 s (96 k-points) and 10 s (384 k-points) on 4 vCPUs (AMD EPYC).", "r²SCAN+rVV10 relaxation in a fixed cell (96 atoms, 2×2×2 k-mesh, spin-polarised, 17 steps): 38 min on 16 vCPUs (AMD EPYC).", "Together these used 21 vCPU-hours.", "Its runs, timed or not, include those on the perfect crystal."]}}